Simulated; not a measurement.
{"formula": "SmHCl2", "space_group": "R3m", "property": "effective masses", "method": {"name": "r²SCAN+rVV10 without spin–orbit coupling or phonons, as the bare bands' conductivity masses, averaged over each edge's carriers at 300 K", "program": "Our DFT code and BoltzTraP2 26.3.1", "known_error": "We have no test with 4f electrons in the core, and in our tests against HSE06 with spin–orbit coupling, r²SCAN's mean masses were 8% off for the electrons of 12 semiconductors and 13% off for the holes of nine, which were mostly too light."}, "notes": ["A carrier's mass is the harmonic mean over directions.", "The distance to the next band is the least at one k-point, among the states within 0.1 eV of the edge.", "Real 4f levels, which are left out, can lie within the gap, and then take the place of a band edge.", "Coordinates of k are in the reciprocal axes of the conventional cell.", "The remaining notes are on the crystal's structure and ground state.", "Sm is calculated as trivalent, with its 4f electrons held in the core, so their moment and levels are left out. Its PAW file is pslibrary's, regenerated with an added f projector that was set by agreement with VASP.", "Sm's empty 4f level may really lie below the conduction band, and narrow the gap.", "The gap in r²SCAN+rVV10 is usually too narrow, unless a real 4f level lies inside it."], "values": {"electron_mass_mₑ": 1.3, "electron_masses_by_direction_mₑ": {"in the ab plane": 0.98, "along c": 4.0}, "electron_density_of_states_mass_mₑ": 1.6, "effective_density_of_conduction_states_at_300_K_per_cm3": 5.3e+19, "conduction_bottom_at": "zone-boundary point k = (0, 0, 1.5)", "distance_to_the_next_conduction_band_eV": 0.0, "hole_mass_mₑ": 1.7, "hole_masses_by_direction_mₑ": {"in the ab plane": 1.9, "along c": 1.4}, "hole_density_of_states_mass_mₑ": 1.8, "effective_density_of_valence_states_at_300_K_per_cm3": 5.8e+19, "valence_top_at": "zone-boundary point k = (0, 0, 1.5)", "distance_to_the_next_valence_band_eV": 1.36}, "structure": {"cell": {"a": 3.831, "c": 19.433}, "sites": [["Sm", "3a", 0, 0, 0], ["H", "3a", 0, 0, 0.3334], ["Cl", "3a", 0, 0, 0.5757], ["Cl", "3a", 0, 0, 0.7577]], "relaxed_in": "r²SCAN+rVV10", "starting_structure": "a calculated one from the Alexandria database"}, "ground_state": {"method": "r²SCAN+rVV10", "program": "our DFT code", "energy_above_hull_meV_per_atom": 0, "magnetic_order_without_4f_moments": "none"}, "run_times": {"this_property": ["Our DFT code, r²SCAN+rVV10 single point with band energies, 5 runs (4 atoms, 108 k-points): from 9 s (bands at 159 k-points) to 20 s (bands at 320 k-points) on 4 vCPUs (Intel Xeon), summing to 76 s.", "BoltzTraP2, band interpolation and Boltzmann transport (4 atoms, 4 bands, 348 irreducible k-points): 10 s on 4 vCPUs (AMD EPYC).", "Together these used 5.7 vCPU-minutes."]}}